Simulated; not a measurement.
{"subject": "A step of wet etching: the Si–Si bond of SiH₃–SiH₃, attacked in water by HO₂⁻, as an oxidant, with 4 further water molecules", "context": "The cluster is a free molecule that stands for one site of silicon, with no lattice to hold it. The etchant is met in the SC-1 clean. Clusters and etchants are crossed systematically, so this needn't be a workable etch, and one step's rate isn't a film's etch rate.", "cluster_smiles": "[SiH3:1][SiH3:2]", "etchant_smiles": "[O-:3][OH:4]", "numbered_atoms": "1 is the centre, 2 leaves it, and 3 or an atom like it attacks, and parts from 4. Protons on N, O, S and halogens are free to move, so the names are of the starting forms.", "total_charge": -1, "method": {"search": "A learned potential (OrbMol-v2), with a correction for the solvent that we fitted to DFT, searched at random for the complexes, intermediates and saddles, with protons passing directly or by way of the other molecules. It kept only paths on which the named etchant breaks the named bond, though a water may bind the centre too, and which leave the cluster's other bonds whole. So an attack by another of the molecules, on another bond or on a capping group may be faster. Most of that search ran on a quicker network that we taught to copy the potential, which then refined the lowest. All structures are closed shells, so no path by way of radicals, or of the solid's own electrons and holes, was searched.", "structures_and_vibrations": "B3LYP-D4 in PySCF, in a C-PCM continuum of water with SMD's radii (but at least 2 Å for metals), then converged the lowest candidates, followed each saddle downhill to both its ends by relaxations in short steps, and gave the vibrations, by differences of its forces. Its basis is def2-SVP on H to F, and def2-TZVP on heavier atoms without the main groups' f functions, with diffuse functions on N, chalcogens and halogens. Every structure, vibration and energy here is from DFT or beyond. ", "energies": "Final energies are single points by PySCF, in the def2-TZVPD basis with density fitting, in SMD's continuum of water at 25 °C, with SMD18's radii for Br and I and at least 2 Å for each metal. Elements past Kr have def2's scalar-relativistic core potentials, and there is no other relativity, no spin–orbit coupling and no counterpoise correction. The second continuum is C-PCM, with 1.2 times the van der Waals radii (1.32 Å for H, and at least 2.4 Å for metals) and no surface tensions. The values in a vacuum are on the same structures. There most ions with two or more negative charges don't bind their last electrons, which only the basis holds in. CCSD(T) is a composite estimate of its basis limit in a vacuum, with ωB97M-V's solvation energy added: Hartree–Fock in quadruple zeta, MP2's correlation extrapolated from triple and quadruple zeta (both by PySCF), and Psi4's DLPNO-CCSD(T) less its local MP2 in triple zeta, with its normal cut-offs, but for a tight one on pairs and looser ones on triples. The bases are jun-cc-pV(n+d)Z for H, B to F and Al to Cl, cc-pwCVnZ for the d block, and aug-cc-pwCVnZ less its highest diffuse shell for the heavier p block, with core potentials from Cu on. The d block's outer cores and the heavier p block's d shells are correlated, and other cores are frozen. On 14 small reactions of ours, the local approximation was 0.014 eV (0.6% of their mean size) from canonical CCSD(T) on average, and at most 0.04 eV (3%), and bound every complex a little too weakly.", "charges_and_bond_orders": "Charges, Wiberg's bond orders (both in intrinsic atomic orbitals) and frontier levels are ωB97M-V's in SMD. Atoms are numbered by their lines in that point's own structure, and angles are in degrees.", "free_energies": "A free energy adds to each method's energy the zero-point and thermal terms of a rigid rotor and harmonic oscillator, with Grimme's free-rotor entropy for soft modes, at 1 mol/L. Each state is the lowest arrangement that was found for it, with no symmetry number or entropy of conformers, so values are for one bond. Changes of conformer and of hydrogen bonds, the moves of protons away from an intermediate's centre or within the reactants' and products' complexes, and a metal's uptake of water are all taken to be fast.", "barriers_and_rates": "The barrier is the largest rise in free energy along the path, from the separate reactants, their complex, or any intermediate that is reached before that rise's top. B3LYP-D4, with estimated thermal terms, judges which minima off the path are so reached. But where such a minimum seemed deep enough to raise the barrier, and its way in lay within about 30 kJ/mol of that top, ωB97M-V at 25 °C settles it for all methods. Every method's barrier is along the path that is lowest by ωB97M-V, which needn't be its own lowest. Rates are Eyring's, with no tunnelling or recrossing. The continuum is that of pure water at 25 °C at every temperature, which is a rough stand-in for a hot or concentrated bath, and its own entropy is counted in the energy. Bringing molecules together costs a gas's entropy here, so a barrier from the separate reactants probably grows too fast with temperature, by roughly 15 kJ/mol in 100 K, and these rates give no reliable activation energy."}, "known_errors": "These calculations missed their check against measurements, in every method. On 31 measured rates of molecules in water, ωB97M-V's barriers are 13 kJ/mol (17%) off on average, which is over a hundredfold in rate. It orders 49 of 53 clearly different pairs of molecules' rates rightly, but its differences are about as far off as the measured ones are large. Against 19 etch rates of Si, Ge and their compounds, each taken as one site's barrier, it's 27 kJ/mol (30%) off, and orders only 16 of 21 clear pairs rightly, so it doesn't predict selectivities. Its 22 activation energies are 30 kJ/mol (51%) too low on average. No molecule tested an oxidation, fluoride's attack on Si, or any bond of Si or Ge but Si–O, and nothing tested HfO₂, ZrO₂, a low-k film or any III–V compound but AlN. For Si–Si and Si–H bonds, ωB97M-V's barriers are 4 kJ/mol (5%) off on average against five etch rates of silicon, in baths with no oxidant. In our oxidations by peroxides, ωB97M-V is on average 14 kJ/mol (about 12% of the barrier) above CCSD(T) at 100 highest saddles whose O–O is over 1.7 Å, by up to 49, but on average level with it at 292 shorter ones. So a barrier with a long O–O is probably too high, and its choice between two mechanisms with unlike O–O lengths is unreliable. The products' complex is the lowest oxidised form that was found, which may lie further steps beyond the last saddle. In our own tests, three new searches in place of the one, with an earlier and less thorough way of following them up, moved 102 barriers by 4 kJ/mol (6%) on average, 13 of them by over 10, and by at most 26. Converging and vibrating the structures again in a triple-zeta basis on every atom moved 21 smaller cases' barriers by 1.2 kJ/mol (1.4%) on average, and by at most 4. The forces leave out the grid's response. Adding it, on a finer grid, moved 34 structures' free energies by 0.3 kJ/mol on average (0.4% of a typical barrier), and by at most 3.", "separate_reactants": {"about": "The zero of every level is the cluster alone at 1 mol/L, and the etchant together with its waters at 1 mol/L, each in the continuum. The etchant's waters are arranged as in a further search, for forms with fewer hydrogen bonds, whose softer vibrations lower the free energy. ", "cluster": {"centre": "Si1", "centre's_charge": 0.39, "centre's_neighbours": [{"atoms": "Si1–Si2", "group": "SiH₃, which leaves", "length_ang": 2.348, "bond_order": 1.01, "charge": 0.39}, {"atoms": "Si1–H3", "group": "H", "length_ang": 1.487, "bond_order": 0.96, "charge": -0.13, "angle_from_the_leaving_atom": 110}, {"atoms": "Si1–H4", "group": "H", "length_ang": 1.487, "bond_order": 0.96, "charge": -0.13, "angle_from_the_leaving_atom": 110}, {"atoms": "Si1–H5", "group": "H", "length_ang": 1.487, "bond_order": 0.96, "charge": -0.13, "angle_from_the_leaving_atom": 110}], "highest_filled_eV": -10.248, "lowest_empty_eV": 1.155}, "etchant_with_its_waters": {"molecules": "HO₂⁻ + 4 H₂O", "highest_filled_eV": -9.033, "imaginary_modes_counted_as_real_per_cm": ["29i"]}}, "mechanism": "oxidation in several steps", "lowest_path_found": [{"point": "the reactants' complex", "molecules": "Si₂H₆ + HO₂⁻ + 4 H₂O", "free_energy_at_25_C_kJ_per_mol": {"ωB97M-V": 37.8, "PBE0-D3(BJ)": 38.1, "r²SCAN-D4": 35.9, "LC-ωPBE-D3(BJ)": 40.1, "CCSD(T)": 42.3, "ωB97M-V in C-PCM": 35.5}, "energy_without_thermal_terms_by_ωB97M-V_kJ_per_mol": -21.2, "centre": "Si1", "centre's_charge": 0.39, "centre's_neighbours": [{"atoms": "Si1–Si2", "group": "SiH₃, which leaves", "length_ang": 2.345, "bond_order": 1.01, "charge": 0.38}, {"atoms": "Si1–H9", "group": "H", "length_ang": 1.485, "bond_order": 0.96, "charge": -0.13, "angle_from_the_leaving_atom": 113}, {"atoms": "Si1–H10", "group": "H", "length_ang": 1.492, "bond_order": 0.95, "charge": -0.14, "angle_from_the_leaving_atom": 108}, {"atoms": "Si1–H11", "group": "H", "length_ang": 1.485, "bond_order": 0.96, "charge": -0.13, "angle_from_the_leaving_atom": 112}]}, {"point": "saddle 1", "what": "Between the two ends of its descents, Si1–O3 forms.", "unstable_mode_per_cm": "53i", "that_mode_mostly_changes": ["Si1–O3"], "free_energy_at_25_C_kJ_per_mol": {"ωB97M-V": 48.7, "PBE0-D3(BJ)": 49.2, "r²SCAN-D4": 46.4, "LC-ωPBE-D3(BJ)": 56.5, "CCSD(T)": 56.1, "ωB97M-V in C-PCM": 39.7}, "energy_without_thermal_terms_by_ωB97M-V_kJ_per_mol": -25.4, "centre": "Si1", "centre's_charge": 0.46, "centre's_neighbours": [{"atoms": "Si1–Si2", "group": "SiH₃, which leaves", "length_ang": 2.344, "bond_order": 0.99, "charge": 0.36}, {"atoms": "Si1–O3", "group": "O(O)", "length_ang": 2.235, "bond_order": 0.19, "charge": -0.53, "hydrogen_bonds_accepted": 2, "angle_from_the_leaving_atom": 82}, {"atoms": "Si1–H9", "group": "H", "length_ang": 1.487, "bond_order": 0.94, "charge": -0.16, "angle_from_the_leaving_atom": 117}, {"atoms": "Si1–H10", "group": "H", "length_ang": 1.49, "bond_order": 0.93, "charge": -0.16, "angle_from_the_leaving_atom": 116}, {"atoms": "Si1–H11", "group": "H", "length_ang": 1.528, "bond_order": 0.85, "charge": -0.23, "angle_from_the_leaving_atom": 100}]}, {"point": "intermediate 1", "what": "an adduct", "molecules": "Si₂H₇O₂⁻ + 4 H₂O", "free_energy_at_25_C_kJ_per_mol": {"ωB97M-V": 41.2, "PBE0-D3(BJ)": 41.1, "r²SCAN-D4": 37.1, "LC-ωPBE-D3(BJ)": 49.9, "CCSD(T)": 48.8, "ωB97M-V in C-PCM": 28.8}, "energy_without_thermal_terms_by_ωB97M-V_kJ_per_mol": -31.7, "centre": "Si1", "centre's_charge": 0.52, "centre's_neighbours": [{"atoms": "Si1–Si2", "group": "SiH₃, which leaves", "length_ang": 2.35, "bond_order": 0.97, "charge": 0.33}, {"atoms": "Si1–O3", "group": "O(O)", "length_ang": 1.971, "bond_order": 0.31, "charge": -0.53, "hydrogen_bonds_accepted": 2, "angle_from_the_leaving_atom": 93}, {"atoms": "Si1–H9", "group": "H", "length_ang": 1.499, "bond_order": 0.89, "charge": -0.18, "angle_from_the_leaving_atom": 120}, {"atoms": "Si1–H10", "group": "H", "length_ang": 1.563, "bond_order": 0.78, "charge": -0.28, "angle_from_the_leaving_atom": 91}, {"atoms": "Si1–H11", "group": "H", "length_ang": 1.495, "bond_order": 0.91, "charge": -0.18, "angle_from_the_leaving_atom": 118}]}, {"point": "saddle 2", "what": "Between the two ends of its descents, Si2–O3 forms, Si1–Si2 breaks, O3–O4 breaks and H23 moves from O8 to O4.", "unstable_mode_per_cm": "548i", "that_mode_mostly_changes": ["O3–O4", "Si2–O3"], "free_energy_at_25_C_kJ_per_mol": {"ωB97M-V": 78.3, "PBE0-D3(BJ)": 66.0, "r²SCAN-D4": 35.1, "LC-ωPBE-D3(BJ)": 108.5, "CCSD(T)": 71.5, "ωB97M-V in C-PCM": 66.1}, "energy_without_thermal_terms_by_ωB97M-V_kJ_per_mol": 10.0, "centre": "Si1", "centre's_charge": 0.68, "centre's_neighbours": [{"atoms": "Si1–Si2", "group": "SiH₃, which leaves", "length_ang": 2.469, "bond_order": 0.68, "charge": 0.32}, {"atoms": "Si1–O3", "group": "O(O)", "length_ang": 1.773, "bond_order": 0.5, "charge": -0.61, "hydrogen_bonds_accepted": 1, "angle_from_the_leaving_atom": 71}, {"atoms": "Si1–H9", "group": "H", "length_ang": 1.547, "bond_order": 0.78, "charge": -0.26, "angle_from_the_leaving_atom": 83}, {"atoms": "Si1–H10", "group": "H", "length_ang": 1.497, "bond_order": 0.91, "charge": -0.19, "angle_from_the_leaving_atom": 123}, {"atoms": "Si1–H11", "group": "H", "length_ang": 1.498, "bond_order": 0.9, "charge": -0.2, "angle_from_the_leaving_atom": 126}], "other_changing_bonds": [{"atoms": "Si2–O3", "length_ang": 2.515, "bond_order": 0.2}, {"atoms": "O3–O4", "length_ang": 1.676, "bond_order": 0.75}]}, {"point": "the products' complex", "molecules": "SiH₃O⁻ + SiH₄O + 4 H₂O", "free_energy_at_25_C_kJ_per_mol": {"ωB97M-V": -485.3, "PBE0-D3(BJ)": -467.5, "r²SCAN-D4": -480.7, "LC-ωPBE-D3(BJ)": -472.3, "CCSD(T)": -490.2, "ωB97M-V in C-PCM": -497.1}, "energy_without_thermal_terms_by_ωB97M-V_kJ_per_mol": -558.0, "centre": "Si1", "centre's_charge": 1.01, "centre's_neighbours": [{"atoms": "Si1–Si2", "group": "SiH₃(O), which leaves", "length_ang": 4.512, "bond_order": 0, "charge": 1.02}, {"atoms": "Si1–O3", "group": "O", "length_ang": 1.617, "bond_order": 0.88, "charge": -1.02, "hydrogen_bonds_accepted": 3}, {"atoms": "Si1–H9", "group": "H", "length_ang": 1.495, "bond_order": 0.89, "charge": -0.21}, {"atoms": "Si1–H10", "group": "H", "length_ang": 1.495, "bond_order": 0.89, "charge": -0.21}, {"atoms": "Si1–H11", "group": "H", "length_ang": 1.495, "bond_order": 0.89, "charge": -0.21}]}], "barrier": {"at_25_C_kJ_per_mol": {"ωB97M-V": 78.3, "PBE0-D3(BJ)": 66.0, "r²SCAN-D4": 46.4, "LC-ωPBE-D3(BJ)": 108.5, "CCSD(T)": 71.5, "ωB97M-V in C-PCM": 66.1}, "range_over_the_methods_kJ_per_mol": 62.1, "that_range_as_percent_of_ωB97M-V's_barrier": 79, "by_ωB97M-V_it_runs": "from the separate reactants to saddle 2", "its_parts_by_ωB97M-V_kJ_per_mol": {"energy_in_a_vacuum": -48.5, "the_continuum": 58.4, "zero_point_energy": 12.0, "thermal_enthalpy": -5.7, "minus_T_times_entropy": 62.1}, "the_same_rise_by_the_structures'_B3LYP-D4_kJ_per_mol": 76.8}, "rates": [{"celsius": 25, "barrier_by_ωB97M-V_kJ_per_mol": 78.3, "log10_of_the_rate_per_second_with_1_mol_per_L_of_etchant": {"ωB97M-V": -0.9, "PBE0-D3(BJ)": 1.2, "r²SCAN-D4": 4.7, "LC-ωPBE-D3(BJ)": -6.2, "CCSD(T)": 0.3, "ωB97M-V in C-PCM": 1.2}, "log10_of_the_dilute_rate_constant_from_the_separate_reactants_by_ωB97M-V_L_per_mol_s": -0.9}, {"celsius": 80, "barrier_by_ωB97M-V_kJ_per_mol": 89.2, "log10_of_the_rate_per_second_with_1_mol_per_L_of_etchant": {"ωB97M-V": -0.3, "PBE0-D3(BJ)": 1.5, "r²SCAN-D4": 4.3, "LC-ωPBE-D3(BJ)": -4.8, "CCSD(T)": 0.7, "ωB97M-V in C-PCM": 1.5}}], "another_path": {"mechanism": "oxidation in several steps", "points": ["the reactants' complex", {"point": "saddle 3", "what": "Between the two ends of its descents, Si2–O3 forms.", "unstable_mode_per_cm": "49i", "that_mode_mostly_changes": ["Si2–O3"], "free_energy_at_25_C_kJ_per_mol": {"ωB97M-V": 47.0, "PBE0-D3(BJ)": 48.0, "r²SCAN-D4": 45.0, "LC-ωPBE-D3(BJ)": 55.0, "CCSD(T)": 54.3, "ωB97M-V in C-PCM": 37.4}, "energy_without_thermal_terms_by_ωB97M-V_kJ_per_mol": -25.9, "centre": "Si1", "centre's_charge": 0.35, "centre's_neighbours": [{"atoms": "Si1–Si2", "group": "SiH₃(O), which leaves", "length_ang": 2.347, "bond_order": 0.99, "charge": 0.47}, {"atoms": "Si1–H9", "group": "H", "length_ang": 1.493, "bond_order": 0.95, "charge": -0.15, "angle_from_the_leaving_atom": 113}, {"atoms": "Si1–H10", "group": "H", "length_ang": 1.488, "bond_order": 0.96, "charge": -0.14, "angle_from_the_leaving_atom": 114}, {"atoms": "Si1–H11", "group": "H", "length_ang": 1.492, "bond_order": 0.96, "charge": -0.14, "angle_from_the_leaving_atom": 110}], "other_changing_bonds": [{"atoms": "Si2–O3", "length_ang": 2.157, "bond_order": 0.22}]}, {"point": "intermediate 2", "what": "an intermediate with the bond whole", "molecules": "Si₂H₇O₂⁻ + 4 H₂O", "free_energy_at_25_C_kJ_per_mol": {"ωB97M-V": 39.6, "PBE0-D3(BJ)": 39.8, "r²SCAN-D4": 35.1, "LC-ωPBE-D3(BJ)": 49.5, "CCSD(T)": 47.3, "ωB97M-V in C-PCM": 27.7}, "energy_without_thermal_terms_by_ωB97M-V_kJ_per_mol": -32.7, "centre": "Si1", "centre's_charge": 0.31, "centre's_neighbours": [{"atoms": "Si1–Si2", "group": "SiH₃(O), which leaves", "length_ang": 2.366, "bond_order": 0.94, "charge": 0.54}, {"atoms": "Si1–H9", "group": "H", "length_ang": 1.492, "bond_order": 0.94, "charge": -0.15, "angle_from_the_leaving_atom": 120}, {"atoms": "Si1–H10", "group": "H", "length_ang": 1.494, "bond_order": 0.96, "charge": -0.14, "angle_from_the_leaving_atom": 108}, {"atoms": "Si1–H11", "group": "H", "length_ang": 1.494, "bond_order": 0.96, "charge": -0.14, "angle_from_the_leaving_atom": 109}]}, {"point": "saddle 4", "what": "Between the two ends of its descents, Si1–O3 forms, Si1–Si2 breaks, O3–O4 breaks and H20 moves from O7 to O4.", "unstable_mode_per_cm": "548i", "that_mode_mostly_changes": ["O3–O4", "Si1–O3"], "free_energy_at_25_C_kJ_per_mol": {"ωB97M-V": 79.0, "PBE0-D3(BJ)": 66.7, "r²SCAN-D4": 35.8, "LC-ωPBE-D3(BJ)": 109.3, "CCSD(T)": 72.3, "ωB97M-V in C-PCM": 66.4}, "energy_without_thermal_terms_by_ωB97M-V_kJ_per_mol": 9.9, "centre": "Si1", "centre's_charge": 0.32, "centre's_neighbours": [{"atoms": "Si1–Si2", "group": "SiH₃(O), which leaves", "length_ang": 2.469, "bond_order": 0.68, "charge": 0.68}, {"atoms": "Si1–O3", "group": "O(O)(Si)", "length_ang": 2.516, "bond_order": 0.2, "charge": -0.61, "hydrogen_bonds_accepted": 1, "angle_from_the_leaving_atom": 42}, {"atoms": "Si1–H9", "group": "H", "length_ang": 1.496, "bond_order": 0.94, "charge": -0.15, "angle_from_the_leaving_atom": 103}, {"atoms": "Si1–H10", "group": "H", "length_ang": 1.49, "bond_order": 0.94, "charge": -0.16, "angle_from_the_leaving_atom": 128}, {"atoms": "Si1–H11", "group": "H", "length_ang": 1.495, "bond_order": 0.94, "charge": -0.15, "angle_from_the_leaving_atom": 105}], "other_changing_bonds": [{"atoms": "O3–O4", "length_ang": 1.675, "bond_order": 0.75}]}, "the products' complex"], "barrier_at_25_C_kJ_per_mol": {"ωB97M-V": 79.0, "PBE0-D3(BJ)": 66.7, "r²SCAN-D4": 45.0, "LC-ωPBE-D3(BJ)": 109.3, "CCSD(T)": 72.3, "ωB97M-V in C-PCM": 66.4}}, "net_reaction": {"about": "That bond's reaction with the neutral reagent, between separate molecules in the continuum with no explicit water, each at 1 mol/L but for water, which is pure. The path's own products may differ from these, as by taking up water. Against eight measured equilibria, ωB97M-V's net reactions are 28 kJ/mol (109%) too favourable for the four in which HF replaces a borate's OH, and 6 (47%) off on average for the rest.", "smiles": "OO + [SiH3][SiH3] >> O + [SiH3]O[SiH3]", "free_energy_at_25_C_kJ_per_mol": {"ωB97M-V": -502.7, "PBE0-D3(BJ)": -475.6, "r²SCAN-D4": -489.2, "LC-ωPBE-D3(BJ)": -490.9, "CCSD(T)": -512.1, "ωB97M-V in C-PCM": -504.9}, "energy_without_thermal_terms_by_ωB97M-V_kJ_per_mol": -517.6}, "other_saddles_or_held_points": {"about": "These are the structures' own B3LYP-D4 energies, with no thermal terms, above the reactants' complex. None is on the paths above.", "list": [{"between": ["the reactants' complex", "the products' complex"], "is_a_saddle": true, "energy_kJ_per_mol": 40.2, "changing_bonds_ang": ["Si–Si 2.47", "Si–O 2.53", "O–O 1.70"]}]}, "starts_in_the_search": 7775, "series": ["Si–SiH₃, with H or SiH₃ on the centre, in which what changes is the number of SiH₃ groups on the centre", "Si–SiH₃, with H or OH on the centre, in which what changes is the number of OH groups on the centre", "Si–SiH₃, with H or F on the centre, in which what changes is the number of F groups on the centre", "MH₃–M′H₃, in which what changes is the elements M and M′", "Si–SiH₃, with H or NH₂ on the centre, in which what changes is the number of NH₂ groups on the centre", "SiH₃–SiH₃ with each etchant"], "structures_ang": {"the separate cluster": ["Si 0.959 0.636 -0.232", "Si -0.959 -0.636 0.233", "H 0.786 1.385 -1.506", "H 1.211 1.614 0.860", "H 2.148 -0.247 -0.360", "H -1.225 -1.594 -0.873", "H -0.777 -1.407 1.492", "H -2.143 0.249 0.387"], "the reactants' complex": ["Si 0.115 -2.482 0.835", "Si -1.615 -1.034 1.473", "O 0.657 0.146 -0.893", "O 1.719 -0.276 -1.805", "O -0.015 2.589 -1.624", "O 0.376 3.392 1.042", "O -1.544 -0.582 -2.169", "O 1.889 1.046 1.222", "H 0.162 -2.733 -0.627", "H -0.120 -3.797 1.500", "H 1.438 -1.989 1.294", "H -1.740 -1.063 2.957", "H -1.389 0.371 1.058", "H -2.909 -1.499 0.906", "H 1.697 -1.245 -1.721", "H 0.249 1.643 -1.388", "H -0.921 2.519 -1.958", "H 0.143 3.237 0.099", "H 0.915 2.598 1.257", "H -0.708 -0.346 -1.663", "H -1.573 -1.549 -2.168", "H 1.415 0.637 0.424", "H 1.760 0.419 1.948"], "saddle 1": ["Si 2.350 0.788 0.411", "Si 1.104 2.233 1.773", "O 0.374 -0.238 0.218", "O -0.013 -1.066 1.349", "O -1.810 1.030 -0.580", "O 0.423 -1.896 -1.853", "O -2.324 -2.439 0.482", "O -2.282 -1.250 -2.120", "H 2.757 -0.519 0.993", "H 2.063 0.845 -1.049", "H 3.703 1.498 0.418", "H 0.091 1.515 2.601", "H 1.938 3.029 2.719", "H 0.355 3.210 0.932", "H -0.245 -0.413 2.035", "H -1.520 1.835 -1.034", "H -0.963 0.595 -0.255", "H 0.460 -1.277 -1.062", "H 1.042 -1.519 -2.495", "H -1.531 -1.974 0.828", "H -2.410 -2.097 -0.433", "H -1.338 -1.523 -2.190", "H -2.223 -0.368 -1.686"], "intermediate 1": ["Si -1.060 -2.207 -0.069", "Si -0.359 -2.392 2.167", "O -0.395 -0.357 -0.220", "O -1.141 0.543 0.650", "O 2.206 0.103 0.326", "O -0.491 0.914 -2.543", "O 0.814 2.485 0.872", "O 0.338 3.374 -1.705", "H -0.074 -2.383 -1.184", "H -1.516 -3.701 -0.070", "H -2.429 -1.668 -0.335", "H 0.577 -3.550 2.298", "H 0.337 -1.223 2.779", "H -1.516 -2.714 3.057", "H -0.486 1.274 0.794", "H 2.462 -0.392 1.118", "H 1.264 -0.166 0.142", "H -0.485 0.388 -1.688", "H -1.415 0.917 -2.833", "H 1.489 1.781 0.756", "H 0.707 2.872 -0.030", "H 1.135 3.601 -2.209", "H 0.037 2.503 -2.074"], "saddle 2": ["Si -1.300 1.611 1.500", "Si 1.003 2.409 1.101", "O -0.641 0.815 0.060", "O -1.681 -0.207 -0.766", "O -1.155 -2.578 0.748", "O 2.099 -1.733 -1.954", "O 1.209 -1.203 0.625", "O -0.171 -0.593 -2.947", "H -1.223 2.558 2.721", "H -2.499 2.237 0.859", "H -1.676 0.377 2.262", "H 1.733 2.155 2.381", "H 0.841 3.893 1.003", "H 1.935 2.019 0.006", "H -1.586 -1.016 -0.212", "H -1.501 -2.505 1.651", "H -0.235 -2.214 0.799", "H 2.070 -2.674 -2.186", "H 1.291 -1.339 -2.373", "H 1.597 -1.438 -0.250", "H 0.632 -0.429 0.429", "H 0.003 0.286 -3.315", "H -0.744 -0.432 -2.142"], "the products' complex": ["Si 1.789 -1.664 1.445", "Si -2.227 0.394 1.492", "O 0.988 -0.755 0.373", "O -1.543 -0.600 0.372", "O 1.271 1.877 0.348", "O -0.432 2.595 -1.754", "O -1.368 -0.006 -2.362", "O 1.237 -0.984 -2.249", "H 2.721 -0.857 2.289", "H 0.866 -2.371 2.385", "H 2.618 -2.720 0.786", "H -1.601 0.200 2.827", "H -2.090 1.827 1.121", "H -3.671 0.062 1.572", "H 1.334 -1.923 -2.467", "H 0.935 2.197 1.198", "H 1.184 0.878 0.393", "H -0.802 1.723 -2.018", "H 0.164 2.378 -1.000", "H -0.467 -0.393 -2.463", "H -1.591 -0.223 -1.430", "H 1.197 -0.949 -1.246", "H -0.512 -0.687 0.387"], "saddle 3": ["Si -1.891 -2.394 0.756", "Si -1.740 -1.237 -1.280", "O -0.376 0.060 -0.225", "O -1.045 1.027 0.627", "O 1.665 -0.794 1.264", "O 3.049 1.397 0.223", "O 0.936 2.823 1.531", "O 1.177 1.465 -1.861", "H -3.047 -3.338 0.807", "H -2.010 -1.505 1.944", "H -0.667 -3.222 0.958", "H -2.513 0.033 -1.423", "H -2.641 -2.128 -2.142", "H -0.477 -1.411 -2.054", "H -1.705 1.424 0.030", "H 0.868 -0.530 0.717", "H 1.905 -1.677 0.948", "H 2.513 1.479 -0.599", "H 2.708 0.565 0.624", "H 1.740 2.420 1.141", "H 0.213 2.237 1.219", "H 0.794 2.352 -1.933", "H 0.543 0.955 -1.272"], "intermediate 2": ["Si 2.222 1.471 -0.390", "Si 0.305 1.610 -1.770", "O -0.286 -0.004 -0.878", "O -1.565 -0.484 -1.394", "O 0.328 -2.401 2.291", "O -0.685 0.179 1.827", "O -3.202 0.132 0.765", "O 0.925 -2.339 -0.388", "H 2.391 0.332 0.558", "H 3.433 1.473 -1.266", "H 2.313 2.718 0.428", "H -0.954 2.282 -1.315", "H 0.909 2.915 -2.393", "H 0.235 0.889 -3.079", "H -2.201 -0.220 -0.682", "H 0.562 -2.461 1.329", "H -0.349 -3.081 2.427", "H -0.463 0.170 0.862", "H -0.386 -0.707 2.132", "H -2.390 0.183 1.330", "H -3.558 1.034 0.754", "H 0.539 -1.448 -0.621", "H 1.879 -2.244 -0.526"], "saddle 4": ["Si 1.550 2.335 -0.302", "Si 2.392 0.332 0.871", "O 1.015 -0.119 -0.152", "O 0.621 -1.747 -0.191", "O -3.059 0.013 -1.349", "O -1.479 0.664 0.840", "O -1.050 -1.578 -2.275", "O -1.139 -1.762 2.059", "H 2.760 2.851 -1.014", "H 0.425 2.429 -1.275", "H 1.252 3.325 0.778", "H 1.870 -0.213 2.165", "H 3.390 1.338 1.490", "H 3.408 -0.586 0.268", "H 0.075 -1.800 0.627", "H -3.168 0.740 -1.979", "H -2.363 -0.572 -1.748", "H -0.591 0.478 0.457", "H -2.099 0.506 0.089", "H -0.431 -1.684 -1.496", "H -1.335 -2.477 -2.497", "H -1.381 -0.855 1.746", "H -0.662 -1.620 2.890"]}, "run_times": ["search by a learned potential (OrbMol-v2) plus a model of solvation, 2 runs (15 to 23 atoms): 593 to 1,191 s each on 16 vCPUs (AMD EPYC).", "convergence of saddles, with the descents to their ends, by B3LYP-D4 in C-PCM water, in PySCF, 5 runs (23 atoms): 372 to 570 s each on 8 vCPUs (AMD EPYC).", "relaxation of the lowest candidates by B3LYP-D4 in C-PCM water, in PySCF, 5 runs (23 atoms): 40 to 298 s each on 8 vCPUs (AMD EPYC, Intel Xeon).", "vibrations by B3LYP-D4 in C-PCM water, in PySCF, 8 runs (23 atoms): 318 to 631 s each on 16 vCPUs (AMD EPYC, Intel Xeon).", "def2-TZVPD single points in PySCF, in four functionals in SMD water, and in ωB97M-V also in C-PCM and a vacuum, 14 runs (3 to 23 atoms): 18 to 910 s each on 4 vCPUs (AMD EPYC, Intel Xeon).", "search by a learned potential (OrbMol-v2) plus a model of solvation, 4 runs (3 to 9 atoms): 10 to 188 s each on 4 vCPUs (AMD EPYC, Intel Xeon).", "relaxation of the lowest candidates by B3LYP-D4 in C-PCM water, in PySCF, 5 runs (3 to 15 atoms): 16 to 150 s each on 4 vCPUs (AMD EPYC).", "vibrations by B3LYP-D4 in C-PCM water, in PySCF, 5 runs (3 to 15 atoms): 7 to 266 s each on 4 vCPUs (AMD EPYC)."]}